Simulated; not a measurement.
{"property": "the formation energy of a kink in a step, from a kinked vicinal face", "crystal": "fcc Al", "terrace": "(111)", "step": "the B step (close-packed, with a triangular microfacet)", "kinked_faces": "(9 11 5)", "series": ["Kinks in the B step (close-packed, with a triangular microfacet) on Al(111), by the kinks' spacing", "Kinks every 2.5 periods in the B step (close-packed, with a triangular microfacet) between the (111) terraces of fcc crystals, by the crystal"], "method": "Plane-wave PAW DFT in VASP 6.6.1, in r²SCAN+rVV10, PBEsol, RPBE and LDA, with the dataset Al (made for PBE), a cutoff of 400 eV and 0.6 eV of first-order Methfessel–Paxton smearing, from which the energies are extrapolated to none. In rVV10, b is 11.95. PBEsol relaxed the atoms, keeping their symmetry, until no force passed 0.007 eV/Å, with rough real-space projectors and at least 42 k-points in the whole zone. Each method's energy is a single point on that structure, stretched to the method's own bulk lattice, on at least 118 k-points in PBEsol and as dense a mesh in the others. Each slab's energy includes a small correction for the truncation of its Ewald sum. The runs have no spin. There is no spin–orbit, zero-point or thermal term. No reconstruction was tried, though some real faces and edges have one.", "definitions": "At a kink a step moves sideways by one row of atoms. Its energy is that of a vicinal face with regularly kinked steps, less that of its terraces, from flat slabs, and less that of the same length of straight step, from a vicinal face with nearly the same terraces' width and thickness. It includes the kinks' interaction at this spacing. The distance between thermal kinks is an estimate for independent single kinks with no vibrational entropy: a × (1 + exp(ε/kT)/2), where a is the spacing of the edge's atoms and ε is the kink's energy. Each slab was cut from the bulk crystal with a centre of inversion, so that its two faces are alike, and no atom is held. Lengths are in Å, and atoms are listed from the outermost in. Neighbours are those within 3.41 Å as cut. An atom's move and the mean change in its distances to them are from the slab as cut.", "kink_energy_meV": {"r²SCAN+rVV10": 81, "PBEsol": 75, "RPBE": 53, "LDA": 68}, "changes_in_PBEsol's_kink_energy_in_numerical_checks": {"slabs about 18 Å thick in place of 24": "+9 meV (12%)", "a k-mesh about 1.25 times as coarse each way": "-1 meV (1%)"}, "mean_distance_between_thermal_kinks_nm": {"25 °C": {"r²SCAN+rVV10": 3.7, "PBEsol": 2.9, "RPBE": 1.4, "LDA": 2.3}, "200 °C": {"r²SCAN+rVV10": 1.3, "PBEsol": 1.2, "RPBE": 0.8, "LDA": 1.0}, "400 °C": {"r²SCAN+rVV10": 0.86, "PBEsol": 0.8, "RPBE": 0.64, "LDA": 0.74}}, "straight_step's_energy_at_this_thickness_meV_per_period": {"r²SCAN+rVV10": 264, "PBEsol": 254, "RPBE": 211, "LDA": 248}, "in_PBEsol": {"kinked_slabs": [{"kinks'_spacing_ang": 7.1, "terraces'_mean_width_ang": 8.2, "missing_neighbours_per_kink_beyond_the_straight_step's": 1.0, "fall_in_the_kink's_energy_by_relaxation_meV": 28, "face": "(9 11 5)", "atoms": {"Al": 86}, "thickness_in_the_terrace's_layers": 10.3, "cell_ang": [[7.513, 0.0, 0.0], [2.683, 8.086, 0.0], [0.0, 0.0, 34.7]], "upper_face's_atoms_that_lack_neighbours": ["Al at 2.96 5.37 28.58; 6 neighbours; moved by +0.01 -0.13 -0.10; bonds -2.5%", "Al at 5.59 4.53 28.30; 7 neighbours; moved by -0.04 -0.09 -0.11; bonds -1.9%", "Al at 8.29 3.75 28.14; 8 neighbours; moved by -0.03 +0.03 -0.01; bonds -0.2%", "Al at 3.47 2.78 27.82; 9 neighbours; moved by -0.02 -0.06 -0.06; bonds -1.0%", "Al at 6.15 1.92 27.59; 9 neighbours; moved by -0.02 -0.02 -0.02; bonds -0.7%", "Al at 1.32 1.09 27.38; 9 neighbours; moved by -0.02 +0.03 +0.04; bonds -0.2%", "Al at 4.02 0.17 27.10; 9 neighbours; moved by +0.00 +0.01 +0.02; bonds -0.6%", "Al at 9.39 7.36 26.97; 10 neighbours; moved by +0.00 +0.00 +0.16; bonds +0.7%", "Al at 4.58 6.52 26.61; 11 neighbours; moved by +0.02 +0.06 +0.07; bonds +0.2%", "Al at 7.26 5.63 26.34; 11 neighbours; moved by +0.01 +0.06 +0.06; bonds +0.1%"]}], "straight_slab": {"terraces'_width_ang": 8.2, "face": "(221)", "atoms": {"Al": 35}, "thickness_in_the_terrace's_layers": 10.5, "cell_ang": [[2.84, 0.0, 0.0], [0.0, 8.519, 0.0], [0.0, 0.0, 34.8]], "upper_face's_atoms_that_lack_neighbours": ["Al at 1.42 6.06 28.69; 7 neighbours; moved by +0.00 -0.09 -0.09; bonds -1.2%", "Al at 0.00 3.74 28.08; 9 neighbours; moved by +0.00 -0.05 -0.03; bonds -0.7%", "Al at 1.42 1.43 27.46; 9 neighbours; moved by +0.00 +0.01 +0.02; bonds -0.6%", "Al at 0.00 7.63 26.85; 11 neighbours; moved by +0.00 +0.06 +0.08; bonds +0.2%"]}}, "bulk_lattices_ang": {"r²SCAN+rVV10": {"a": 3.983}, "PBEsol": {"a": 4.016}, "RPBE": {"a": 4.061}, "LDA": {"a": 3.99}}, "doubts": ["Some of these results are doubtful; see the notes after them."], "notes_on_the_results": {"doubts": ["A numerical check moves PBEsol's 75 meV by 9 meV, so the values may be off by about as much."]}, "run_times": ["r²SCAN+rVV10 fit of a bulk lattice, in VASP (1 atoms): 88 s on 16 vCPUs (AMD EPYC).", "PBEsol fit of a bulk lattice, in VASP (1 atoms): 15 s on 16 vCPUs (AMD EPYC).", "RPBE fit of a bulk lattice, in VASP (1 atoms): 16 s on 16 vCPUs (Intel Xeon).", "LDA fit of a bulk lattice, in VASP (1 atoms): 16 s on 16 vCPUs (AMD EPYC).", "PBEsol relaxation of a slab, in VASP, 3 runs (35 to 86 atoms): 316 to 1,476 s each on 32 vCPUs (AMD EPYC).", "r²SCAN+rVV10 single point of a slab, in VASP, 2 runs (35 to 86 atoms): 1,075 to 6,859 s each on 32 vCPUs (AMD EPYC, Intel Xeon).", "PBEsol relaxation of a slab, in VASP, 10 runs (3 to 26 atoms): 23 to 192 s each on 16 vCPUs (AMD EPYC, Intel Xeon).", "r²SCAN+rVV10 single point of a slab, in VASP, 9 runs (3 to 11 atoms): 67 to 371 s each on 16 vCPUs (AMD EPYC, Intel Xeon).", "PBEsol single point of a slab, in VASP, 5 runs (35 to 86 atoms): 228 to 2,189 s each on 32 vCPUs (AMD EPYC, Intel Xeon).", "PBEsol single point of a slab, in VASP, 10 runs (3 to 26 atoms): 31 to 331 s each on 16 vCPUs (AMD EPYC, Intel Xeon).", "RPBE single point of a slab, in VASP, 2 runs (35 to 86 atoms): 369 to 3,073 s each on 32 vCPUs (Intel Xeon).", "RPBE single point of a slab, in VASP, 9 runs (3 to 11 atoms): 23 to 166 s each on 16 vCPUs (AMD EPYC, Intel Xeon).", "LDA single point of a slab, in VASP, 2 runs (35 to 86 atoms): 280 to 3,137 s each on 32 vCPUs (AMD EPYC).", "LDA single point of a slab, in VASP, 9 runs (3 to 11 atoms): 11 to 164 s each on 16 vCPUs (AMD EPYC, Intel Xeon)."]}